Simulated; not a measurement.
{"formula": "C12H15Br3", "space_group": "P-1", "property": "effective masses", "method": {"name": "r²SCAN+rVV10 without spin–orbit coupling or phonons, as the bare bands' conductivity masses, averaged over each edge's carriers at 300 K", "program": "The DFT code and BoltzTraP2 26.3.1", "known_error": "We have no test on crystals of molecules, whose masses depend strongly on the functional, and whose real carriers often hop as small polarons."}, "notes": ["A carrier's mass is the harmonic mean over directions.", "The distance to the next band is the least at one k-point, among the states within 0.1 eV of the edge.", "Coordinates of k are in the reciprocal axes of the conventional cell.", "The remaining notes are on the crystal's structure and ground state.", "In a crystal of molecules, the gap in r²SCAN+rVV10 was typically 35 to 45% narrower than by G₀W₀ in our tests."], "values": {"electron_mass_mₑ": 3.0, "electron_masses_by_direction_mₑ": {"at 13° from [1−11]": 2.0, "at 20° from [110]": 3.1, "at 15° from the normal to the ab plane": 5.0}, "electron_density_of_states_mass_mₑ": 2.7, "effective_density_of_conduction_states_at_300_K_per_cm3": 1.1e+20, "conduction_bottom_at": "Γ", "distance_to_the_next_conduction_band_eV": 0.09, "hole_mass_mₑ": 2.5, "hole_masses_by_direction_mₑ": {"at 8° from a": 1.1, "at 22° from [011]": 3.4, "at 4° from [01−1]": 31}, "hole_density_of_states_mass_mₑ": 3.2, "effective_density_of_valence_states_at_300_K_per_cm3": 1.4e+20, "valence_top_at": "zone-boundary point k = (0, 0, 0.5)", "distance_to_the_next_valence_band_eV": 0.19}, "structure": {"cell": {"a": 9.338, "b": 9.377, "c": 9.382, "alpha": 118.23, "beta": 108.58, "gamma": 101.57}, "sites": [["C", "2i", 0.0038, 0.1093, 0.362], ["C", "2i", 0.0755, 0.3045, 0.2115], ["C", "2i", 0.087, 0.8552, 0.8949], ["C", "2i", 0.1237, 0.9458, 0.8187], ["C", "2i", 0.1587, 0.8317, 0.1599], ["C", "2i", 0.2042, 0.9171, 0.0725], ["C", "2i", 0.2797, 0.0879, 0.9105], ["C", "2i", 0.3116, 0.1862, 0.8278], ["C", "2i", 0.3618, 0.0574, 0.1655], ["C", "2i", 0.4004, 0.1383, 0.0808], ["C", "2i", 0.4315, 0.7173, 0.8234], ["C", "2i", 0.4912, 0.1219, 0.3525], ["H", "2i", 0.0066, 0.9993, 0.6224], ["H", "2i", 0.0257, 0.759, 0.1], ["H", "2i", 0.0642, 0.3982, 0.1759], ["H", "2i", 0.1204, 0.3774, 0.3594], ["H", "2i", 0.1308, 0.1795, 0.3976], ["H", "2i", 0.1729, 0.2669, 0.185], ["H", "2i", 0.2127, 0.9218, 0.3083], ["H", "2i", 0.2461, 0.273, 0.844], ["H", "2i", 0.2667, 0.0948, 0.6799], ["H", "2i", 0.3372, 0.7151, 0.7176], ["H", "2i", 0.3859, 0.7119, 0.9145], ["H", "2i", 0.4082, 0.9185, 0.656], ["H", "2i", 0.4423, 0.0711, 0.418], ["H", "2i", 0.4423, 0.271, 0.8904], ["H", "2i", 0.4514, 0.7326, 0.5541], ["Br", "2i", 0.0241, 0.7128, 0.4325], ["Br", "2i", 0.2469, 0.6473, 0.1294], ["Br", "2i", 0.4399, 0.4808, 0.6884]], "relaxed_in": "r²SCAN+rVV10", "starting_structure": "a measured one from the Crystallography Open Database"}, "ground_state": {"method": "r²SCAN+rVV10", "program": "dft", "energy_above_hull_meV_per_atom": 81, "magnetic_order": "none"}, "run_times": {"this_property": ["r²SCAN+rVV10 single point with band energies, 4 runs (60 atoms, 3×3×3 k-mesh): from 37 s (bands at 61 k-points) to 79 s (bands at 320 k-points) on 16 vCPUs (Intel Xeon), summing to 4.4 min.", "BoltzTraP2, band interpolation and Boltzmann transport (60 atoms, 8 bands, 315 irreducible k-points): 3 s on 4 vCPUs (Intel Xeon).", "Together these used 71 vCPU-minutes."]}}